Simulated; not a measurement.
{"formula": "Ca4IrSn", "space_group": "C2/c", "property": "Bader charges", "method": {"name": "r²SCAN, with Bader's analysis of the density", "program": "our DFT code", "known_error": "In our tests on over 100 crystals, our DFT code's and VASP's mean charges of an element differed by 0.01 e in the median, and by about 0.3 e at most, in perchlorates, where our DFT code's match a calculation with all the electrons."}, "notes": ["A Bader charge is not an oxidation state: in a salt it's usually smaller, and in an alloy it also counts how the atoms share the space.", "Our own script averages the atoms' charges, and gives any maximum of the density on a bond between two like atoms of a non-metal or metalloid to those atoms.", "Electrons between the atoms, as in an electride, count as an atom's unless the density has a maximum there.", "The values leave out spin–orbit coupling."], "values": {"mean_charges_e": {"Ca": 1.24, "Ir": -2.36, "Sn": -2.62}, "mean_basin_volumes_Å3": {"Ca": 17.7, "Ir": 40.8, "Sn": 66.6}}, "structure": {"cell": {"a": 9.133, "b": 13.992, "c": 6.137, "beta": 114.57}, "sites": [["Ca", "8f", 0.1143, 0.1663, 0.0661], ["Ca", "8f", 0.2157, 0.4368, 0.3282], ["Ir", "4e", 0, 0.0021, 0.25], ["Sn", "4e", 0, 0.6361, 0.25]], "relaxed_in": "r²SCAN", "starting_structure": "a calculated one from the Alexandria database"}, "ground_state": {"method": "r²SCAN", "program": "our DFT code", "energy_above_hull_meV_per_atom": 39, "magnetic_order": "none"}, "run_times": {"this_property": ["Our DFT code, r²SCAN single point with Bader charges (12 atoms, 288 k-points): 21 s on 16 vCPUs (AMD EPYC)."]}}